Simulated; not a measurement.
{"formula": "CaFeO3", "space_group": "R-3c", "property": "magnetic ground state among collinear orders", "method": {"name": "r²SCAN+U (U = 2.5 eV on Fe)", "program": "dft", "known_error": "On oxides and halides with a U in our tests, it told rightly whether a magnet has a net moment or is an antiferromagnet in 158 of 184, missed measured ordered moments by 0.3 μB on average, and gave an order to 10 of 11 that really have none. Its competing phases and elements may have used any of our builds. Put on one zero, their energies agreed within 0.13 meV per atom in nine of ten, but about one magnetic run in fifty ended in another state."}, "notes": ["The moments are spins alone, and a site's is that within a sphere whose radius is about 0.4 of its atom's shortest bond.", "The polarisation is averaged over about 0.1 eV."], "caution": "Some of these results are doubtful; see the notes after them.", "structure": {"cell": {"a": 5.367, "c": 12.894}, "sites": [["Ca", "6a", 0, 0, 0.25], ["Fe", "6b", 0, 0, 0], ["O", "18e", 0.437, 0, 0.25]], "relaxed_in": "r²SCAN+U (U = 2.5 eV on Fe)", "starting_structure": "a calculated one from the Open Quantum Materials Database"}, "values": {"magnetic_order": "ferromagnetic", "kind_of_order_is_decided_in_this_method": true, "net_moment_μB_per_formula_unit": 4.0, "magnetisation_T": 0.87, "site_moments_μB": {"Fe": 3.48, "O": 0.06}, "spin_polarisation_at_fermi_level_percent": 100, "whole_band_gap_of_the_insulating_spin_eV": 1.59, "list_of_orders": [{"order": "parallel spins", "energy_meV_per_magnetic_atom": 0}, {"order": "spins opposed in 1/6 of the Fe–Fe pairs at 3.77 Å and 1/3 at 5.30 Å", "energy_meV_per_magnetic_atom": 19.6}, {"order": "spins opposed in 1/3 of the Fe–Fe pairs at 3.77 Å and 2/3 at 5.30 Å", "energy_meV_per_magnetic_atom": 85}, {"order": "spins opposed in half of the Fe–Fe pairs at 3.77 Å and all at 5.30 Å", "energy_meV_per_magnetic_atom": 85}, {"order": "spins opposed in all of the Fe–Fe pairs at 3.77 Å and none at 5.30 Å", "energy_meV_per_magnetic_atom": 363}]}, "measured": ["Measured on CaFeO3 (Pnma): ordered moment 3.5 μB (for Fe, the larger of two Fe moments, in a spiral model, at 15 K, by neutron diffraction, on a powder)."], "ground_state": {"method": "r²SCAN+U", "program": "dft", "energy_above_hull_meV_per_atom": 9}, "notes_on_the_results": {"notes": ["By their coarse meshes of k-points, the list's energies can be several meV off.", "The crystal lies 9 meV per atom above another structure of this formula, one from the Materials Project in space group Pnma.", "The pairs that O bridges at over 140° are Fe–O–Fe at 3.77 Å (160°).", "This is the lowest state found from eight collinear starts. The list's distances and energies, per Fe, are from rougher runs with fewer k-points, on the structure relaxed from parallel spins. With the two compared states relaxed and with the full k-points, the best other state lies 11.8 meV per Fe higher. The best other state turns over less often than the simplest orders do, as with two layers up and two down, or unevenly, as with one spin in four. Against parallel spins, the lowest of the simplest lies at +71 meV per Fe with the full k-points. The list leaves out further states, from +85 up.", "The best other state, which lay at +19.6 meV per Fe in the rougher runs, has relaxed into a structure that differs from the ground state's by a strain of up to 1.1% and shifts of up to 0.25 Å. A start with parallel spins that is relaxed from there reaches no clearly lower form.", "The Fe ions lie on a symmetry axis and, by a rough count from the net moment, may have their d level partly filled, and no run started from a Jahn–Teller distortion that alternates from ion to ion. So r²SCAN+U could have missed a gap that needs such a distortion, or an order of the orbitals or charges.", "The electrons with a U may settle in several states, and this is the lowest that a search found in this cell.", "It is a half-metal, with its gap in the minority spin.", "The crystal comes out as a metal with its U, which suits insulators: a U favours moments, and an order of charges or orbitals that would open a gap can be missed."]}}